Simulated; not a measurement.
{"formula": "Ba8PtGa2", "space_group": "C2/m", "property": "relaxed structure and formation energy", "method": {"name": "r²SCAN+rVV10", "program": "our DFT code", "known_error": "On layered crystals in our tests, it missed measured formation enthalpies by 0.08 eV per atom and volumes by 1.9% on average. Its competing phases and elements may have used any of our builds. Put on one zero, their energies agreed within 0.13 meV per atom in nine of ten, but about one magnetic run in fifty ended in another state."}, "notes": ["A learned potential took the relaxation's first steps, and DFT finished it. No distortion of lower symmetry was looked for, except any that an order of spins or orbitals brings, so the crystal may be unstable against one.", "The values with spin–orbit coupling rest on a further run, with no atom moved and the spins started along c. All the others leave it out. In our tests on six compounds, our DFT code and VASP differed by 0.01 eV per atom on average in the coupling's effect on the formation energy.", "The hull is built from a list of measured and predicted phases of these elements, in the same method. Most of those were relaxed by a learned potential and then loosely by DFT, which in a few left the potential's cell as it was.", "In our tests the cohesive energies of 22 transition metals missed by 0.4 eV per atom on average, and a compound carries its elements' errors in proportion.", "The states at the Fermi level are averaged over about 0.1 eV.", "A label such as Ba1 counts that element's sites, in the structure's order.", "The formation energy is relative to bcc Ba, fcc Pt and α-Ga.", "Our list of phases has no other structure of this formula, so none was compared.", "r²SCAN+rVV10 can give a metal moments that are too large, or that the real one lacks, and can choose the wrong order."], "caution": "Some of these results are doubtful; see the notes after them.", "values": {"formation_energy_eV_per_atom": -0.342, "energy_above_hull_meV_per_atom": 42, "cohesive_energy_eV_per_atom": 3.07, "band_gap_eV": 0.0, "states_at_fermi_level_per_eV_per_atom": 0.63, "unenhanced_sommerfeld_coefficient_mJ_per_K2_per_mol_of_atoms": 1.49, "density_g_per_cm3": 4.47, "volume_Å3_per_atom": 48.4, "magnetic_order": "ferrimagnetic", "kind_of_order_is_decided_in_this_method": false, "net_moment_μB_per_formula_unit": 0.51, "formation_energy_with_spin_orbit_eV_per_atom": -0.329, "band_gap_with_spin_orbit_eV": 0.0, "states_at_fermi_level_with_spin_orbit_per_eV_per_atom": 0.67, "dimensions_of_bonding": 2, "is_polar": false, "nearest_neighbours_Å": {"Ba–Pt": 3.11, "Ba–Ga": 3.37}, "neighbours": {"Ba1": "2 Ga at 3.37 Å (84° apart) and 4 Ba (1 at 4.22, 1 at 4.33 and 2 at 4.35 Å)", "Ba2": "1 Pt at 3.11 Å, 2 Ga at 3.43 Å and 4 Ba (1 at 4.12, 2 at 4.22 and 1 at 4.33 Å)", "Ba3": "2 Ga at 3.40 Å (83° apart) and 2 Ba at 4.12 and 4.22 Å", "Ba4": "2 Pt at 3.11 Å (93° apart), 1 Ga at 3.64 Å and 5 Ba (2 at 4.22, 1 at 4.27 and 2 at 4.35 Å)", "Pt": "6 Ba at 3.11 Å [octahedron, angles 85 to 95°]", "Ga": "7 Ba at 3.37 to 3.64 Å"}, "lowest_mixture_of_other_formulas": [{"formula": "Ba3Ga2", "space_group": "C2/c", "share_of_atoms": 0.455, "formation_energy_eV_per_atom": -0.416, "structure_is_by_analogy": true}, {"formula": "Ba4Pt", "space_group": "Cmmm", "share_of_atoms": 0.455, "formation_energy_eV_per_atom": -0.428, "structure_is_from": "OQMD"}, {"formula": "Ba", "share_of_atoms": 0.091}], "energy_above_that_mixture_meV_per_atom": 42}, "structure": {"cell": {"a": 25.894, "b": 4.523, "c": 9.093, "beta": 91.11}, "sites": [["Ba", "4i", 0.1173, 0, 0.5176], ["Ba", "4i", 0.12, 0, 0.9938], ["Ba", "4i", 0.2507, 0, 0.2592], ["Ba", "4i", 0.4874, 0, 0.7674], ["Pt", "2a", 0, 0, 0], ["Ga", "4i", 0.3472, 0, 0.7361]], "relaxed_in": "r²SCAN+rVV10", "before_relaxation": {"source": "a calculated one from the Alexandria database", "space_group": "C2/m", "cell": {"a": 26.033, "b": 4.584, "c": 9.23, "beta": 90.54}, "sites": [["Ba", "4i", 0.118, 0, 0.5068], ["Ba", "4i", 0.1211, 0, 0.9963], ["Ba", "4i", 0.2528, 0, 0.2595], ["Ba", "4i", 0.4894, 0, 0.7681], ["Pt", "2a", 0, 0, 0], ["Ga", "4i", 0.3436, 0, 0.7422]]}}, "notes_on_the_results": {"notes": ["The strongest bonds, judged by their lengths, form layers, and the shortest contact between those is Ba–Ba at 4.54 Å.", "The magnetic order is undecided, since a rougher run with opposed spins, which are slight within the atomic spheres, ended near or below parallel spins and wasn't followed up.", "In its magnetic order, a distortion shifts atoms by up to 0.02 Å, which is averaged out in the structure that is given.", "The Ba–Ba contact of 4.54 Å isn't counted as a bond, but is at most 5% longer than the bonds in Ba metal, so the crystal's bonding may well be three-dimensional after all."]}, "run_times": {"relaxation_and_ground_state": ["The learned potential PET-MAD, first guess at the structure, which DFT may not use (11 atoms): 10 s on 4 vCPUs (AMD EPYC).", "Our DFT code, r²SCAN+rVV10 single point, 2 runs (11 atoms): 20 s (60 k-points, light settings) and 67 s (25 k-points, spin-polarised) on 4 vCPUs (AMD EPYC).", "Our DFT code, r²SCAN+rVV10 single point, 13 runs (spin-polarised, light settings): from 16 s (11 atoms, 60 k-points) to 2.8 min (22 atoms, 40 k-points) on 16 vCPUs (AMD EPYC), summing to 16 min.", "Our DFT code, r²SCAN+rVV10 relaxation, 9 runs: from 27 s (11 atoms, 80 k-points, 7 steps) to 4.0 min (22 atoms, 40 k-points, spin-polarised, 6 steps) on 16 vCPUs (AMD EPYC), summing to 18 min.", "Our DFT code, r²SCAN+rVV10 single point with band energies (11 atoms, 270 k-points, bands at 130 k-points, spin-polarised): 2.8 min on 16 vCPUs (AMD EPYC).", "Our DFT code, r²SCAN+rVV10 single point with density of states (11 atoms, 64 k-points, 512-point k-mesh for the density of states, spin-polarised): 82 s on 16 vCPUs (AMD EPYC).", "Our DFT code, r²SCAN+rVV10+SOC single point with density of states (11 atoms, 64 k-points, 512-point k-mesh for the density of states): 7.4 min on 16 vCPUs (AMD EPYC).", "Together these used 12 vCPU-hours."]}}